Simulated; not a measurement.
{"formula": "CsBr3", "space_group": "Pnma", "property": "band gap", "method": {"name": "HSE06, without phonons or spin–orbit coupling, but for the values that name the coupling", "program": "dft", "known_error": "In our tests on 150 semiconductors to which it gave 1 to 4 eV, HSE06 missed the measured gap by 0.3 eV on average, and was up to about 1 eV too narrow in ionic ones."}, "notes": ["HSE06's band edges were sought on its k-mesh, at points where the ground state's bands lie at or near their edges, and where its own levels pointed to a narrower gap. So a place that symmetry doesn't fix is usually taken from those bands, and is only rough.", "In our tests on 16 gaps under 4 eV, HSE06 with the coupling was 0.2 eV narrower than measured on average, and it can be 1 eV narrower in an ionic crystal.", "Coordinates of k are in the reciprocal axes of the conventional cell."], "values": {"band_gap_eV": 3.27, "gap_type": "indirect", "valence_top_at": "zone-boundary point k = (0, 0.5, 0)", "conduction_bottom_at": "zone-boundary point k = (0, 0, 0.5)", "least_direct_gap_eV": 3.36, "least_direct_gap_at": "near k = (0, 0.43, 0)", "band_gap_with_spin_orbit_eV": 3.19}, "structure": {"cell": {"a": 9.818, "b": 6.451, "c": 9.57}, "sites": [["Cs", "4c", 0.1837, 0.25, 0.0406], ["Br", "4c", 0.1206, 0.25, 0.5604], ["Br", "4c", 0.3237, 0.25, 0.3778], ["Br", "4c", 0.4361, 0.25, 0.7593]], "relaxed_in": "r²SCAN+rVV10", "starting_structure": "a calculated one from the Materials Project"}, "ground_state": {"method": "r²SCAN+rVV10", "program": "dft", "energy_above_hull_meV_per_atom": 0, "band_gap_eV": 2.42, "magnetic_order": "none"}, "notes_on_the_results": {"notes": ["The gap with spin–orbit coupling is HSE06's, less the 0.08 eV that the coupling takes from the gap in r²SCAN on this structure."]}, "run_times": {"this_property": ["HSE06 single point with band energies (16 atoms, 16 k-points, bands at 2 k-points): 25 s on 32 vCPUs (AMD EPYC).", "r²SCAN single point, 2 runs (16 atoms): 16 s (16 k-points) and 19 s (72 k-points) on 4 vCPUs (AMD EPYC).", "r²SCAN single point with band energies, 2 runs (16 atoms, 16 k-points): 8 s (bands at 27 k-points) and 10 s (bands at 55 k-points) on 16 vCPUs (AMD EPYC).", "r²SCAN single point with band energies (16 atoms, 16 k-points, bands at 14 k-points): 25 s on 4 vCPUs (AMD EPYC).", "r²SCAN+SOC single point with band energies (16 atoms, 16 k-points, with a search for the band edges over many further k-points): 19 s on 16 vCPUs (AMD EPYC).", "Together these used 27 vCPU-minutes.", "Of these, the runs added for a study of the band edges with spin–orbit coupling (methods run: r²SCAN, r²SCAN+SOC) used 14 vCPU-minutes.", "A calculation may also rest on runs that weren't added for it."]}}